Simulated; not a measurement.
{"formula": "Sc4RhTe", "space_group": "Pnma", "property": "electric field gradients and quadrupole couplings", "method": {"name": "r²SCAN", "program": "dft", "known_error": "In our tests on 74 crystals, 83 quadrupole couplings of various elements lay typically 10% from the measured ones, and within 25% four times in five, though small ones can be far off."}, "notes": ["The gradients are for atoms at rest. Vzz is the tensor's principal value of largest size. A coupling is the size of eQVzz/h, for the isotope's tabulated quadrupole moment Q (Stone, IAEA, INDC(NDS)-0833, 2021). A site's number counts its element's sites in the structure's order.", "Spin–orbit coupling is left out, which can move the gradients at and beside Te. In our tests it moved some heavy elements' by next to nothing, and Bi's in Bi₂Se₃ by over half."], "caution": "Some of these results are doubtful; see the notes after them.", "structure": {"cell": {"a": 7.586, "b": 3.793, "c": 18.004}, "sites": [["Sc", "4c", 0.0013, 0.25, 0.0671], ["Sc", "4c", 0.3566, 0.25, 0.1476], ["Sc", "4c", 0.3601, 0.25, 0.9503], ["Sc", "4c", 0.4566, 0.25, 0.7114], ["Rh", "4c", 0.2405, 0.25, 0.551], ["Te", "4c", 0.2388, 0.25, 0.31]], "relaxed_in": "r²SCAN", "starting_structure": "a calculated one from the Alexandria database"}, "values": {"sites": {"Sc1": {"Vzz_1e21_V_per_m2": 2.29, "asymmetry": 0.4, "Vzz_axis": "towards a neighbouring Te", "isotope": "45Sc", "quadrupole_coupling_size_MHz": 12.2, "highest_NQR_line_MHz": 2.57}, "Sc2": {"Vzz_1e21_V_per_m2": 2.9, "asymmetry": 0.88, "Vzz_axis": "at 74° to its shortest bond (to Rh)", "isotope": "45Sc", "quadrupole_coupling_size_MHz": 15.4, "highest_NQR_line_MHz": 3.03}, "Sc3": {"Vzz_1e21_V_per_m2": -2.58, "asymmetry": 0.88, "Vzz_axis": "at 62° to its shortest bond (to Rh)", "isotope": "45Sc", "quadrupole_coupling_size_MHz": 13.7, "highest_NQR_line_MHz": 2.7}, "Sc4": {"Vzz_1e21_V_per_m2": -1.72, "asymmetry": 0.93, "Vzz_axis": "towards a neighbouring Rh", "isotope": "45Sc", "quadrupole_coupling_size_MHz": 9.15, "highest_NQR_line_MHz": 1.78}, "Rh": {"Vzz_1e21_V_per_m2": 9.81, "asymmetry": 0.19}, "Te": {"Vzz_1e21_V_per_m2": -8.24, "asymmetry": 0.62}}}, "ground_state": {"method": "r²SCAN", "program": "dft", "energy_above_hull_meV_per_atom": 0, "magnetic_order": "none"}, "notes_on_the_results": {"notes": ["At Rh and Te, a coarser mesh of k-points may change the gradient by up to a quarter, or by 0.04 × 10²¹ V/m² where it is small.", "Where the asymmetry is near 1, Vzz's sign and axis say little."]}, "run_times": {"this_property": ["r²SCAN single point with electric field gradients, 2 runs (24 atoms): 27 s (180 k-points) and 39 s (378 k-points) on 16 vCPUs (AMD EPYC)."]}}